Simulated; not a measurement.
{"formula": "La4RhSe2S", "space_group": "P2/m", "property": "relaxed structure and formation energy", "method": {"name": "r²SCAN+rVV10", "program": "dft"}, "notes": ["A learned potential took the relaxation's first steps, and DFT finished it. No distortion of lower symmetry was looked for, except any that an order of spins or orbitals brings, so the crystal may be unstable against one.", "The hull is built from a list of measured and predicted phases of these elements, in the same method. Most of those were relaxed by a learned potential and then loosely by DFT, which in a few left the potential's cell as it was.", "In our tests the cohesive energies of 22 transition metals missed by 0.4 eV per atom on average, and a compound carries its elements' errors in proportion.", "The states at the Fermi level are averaged over about 0.1 eV.", "A label such as La1 counts that element's sites, in the structure's order.", "The formation energy is relative to double hcp La, fcc Rh, trigonal Se and orthorhombic S₈.", "Our list of phases has no other structure of this formula, so none was compared."], "values": {"formation_energy_eV_per_atom": -1.903, "energy_above_hull_meV_per_atom": 45, "cohesive_energy_eV_per_atom": 5.81, "band_gap_eV": 0.0, "states_at_fermi_level_per_eV_per_atom": 0.69, "unenhanced_sommerfeld_coefficient_mJ_per_K2_per_mol_of_atoms": 1.63, "density_g_per_cm3": 6.45, "volume_Å3_per_atom": 27.31, "magnetic_order": "none", "dimensions_of_bonding": 3, "is_polar": false, "nearest_neighbours_Å": {"La–Rh": 2.85, "La–S": 2.94, "La–Se": 3.04}, "neighbours": {"La1": "2 S at 2.94 Å, 3 Se (2 at 3.04 and 1 at 3.07 Å) and 1 Rh at 3.05 Å", "La2": "2 Rh at 2.85 Å, 1 S at 3.03 Å and 3 Se (1 at 3.10 and 2 at 3.13 Å)", "Rh": "6 La (4 at 2.85 and 2 at 3.05 Å) [octahedron, angles 86 to 94°]", "Se1": "6 La (4 at 3.04 and 2 at 3.10 Å)", "Se2": "6 La (2 at 3.07 and 4 at 3.13 Å)", "S": "6 La (4 at 2.94 and 2 at 3.03 Å)"}, "shortest_distances_of_other_pairs_Å": {"La–La": 3.9}, "lowest_mixture_of_other_formulas": [{"formula": "LaSe", "space_group": "Fm-3m", "share_of_atoms": 0.5, "formation_energy_eV_per_atom": -2.274, "structure_is_from": "the Materials Project"}, {"formula": "LaRh", "space_group": "P6_3/mmc", "share_of_atoms": 0.25, "formation_energy_eV_per_atom": -0.777, "structure_is_from": "Alexandria"}, {"formula": "LaS", "space_group": "Fm-3m", "share_of_atoms": 0.25, "formation_energy_eV_per_atom": -2.466, "structure_is_from": "the Materials Project"}], "energy_above_that_mixture_meV_per_atom": 45}, "structure": {"cell": {"a": 7.428, "b": 4.166, "c": 7.51, "beta": 109.97}, "sites": [["La", "2m", 0.2574, 0, 0.7588], ["La", "2n", 0.2303, 0.5, 0.2243], ["Rh", "1a", 0, 0, 0], ["Se", "1f", 0, 0.5, 0.5], ["Se", "1g", 0.5, 0, 0.5], ["S", "1e", 0.5, 0.5, 0]], "relaxed_in": "r²SCAN+rVV10", "before_relaxation": {"source": "a calculated one from the Alexandria database", "space_group": "P2/m", "cell": {"a": 7.411, "b": 4.197, "c": 7.495, "beta": 109.05}, "sites": [["La", "2m", 0.2544, 0, 0.7626], ["La", "2n", 0.2376, 0.5, 0.2304], ["Rh", "1a", 0, 0, 0], ["Se", "1f", 0, 0.5, 0.5], ["Se", "1g", 0.5, 0, 0.5], ["S", "1e", 0.5, 0.5, 0]]}}, "notes_on_the_results": {"notes": ["Through its 3 Se and 2 S, La1 shares edges with 8 La, and corners with 9 La (La–S/Se–La 87 to 180°). Through its 3 Se and 1 S, La2 shares edges with 5 La, and corners with 10 La (La–S/Se–La 83 to 180°). That count leaves out Rh.", "No lower state came from starting with parallel or opposed spins. The first, coarse run had moments, which died in the relaxation."], "on_the_method": {"known_error": "On compounds with a large volume per atom in our tests, it missed measured formation enthalpies by 0.06 eV per atom and volumes by 1.7% on average. Its competing phases and elements may have used any of our builds. Put on one zero, their energies agreed within 0.13 meV per atom in nine of ten, but about one magnetic run in fifty ended in another state."}}, "run_times": {"relaxation_and_ground_state": ["The learned potential PET-MAD, first guess at the structure, which DFT may not use (8 atoms): 19 s on 4 vCPUs (AMD EPYC).", "r²SCAN+rVV10 single point, 2 runs (8 atoms): 11 s (48 k-points, spin-polarised) and 12 s (144 k-points, light settings) on 4 vCPUs (AMD EPYC).", "r²SCAN+rVV10 single point, 9 runs: from 8 s (8 atoms, 144 k-points, spin-polarised, light settings) to 46 s (16 atoms, 72 k-points, spin-polarised, light settings) on 16 vCPUs (AMD EPYC), summing to 2.5 min.", "r²SCAN+rVV10 relaxation, 3 runs (8 atoms): from 24 s (384 k-points, 6 steps) to 35 s (168 k-points, spin-polarised, 7 steps) on 16 vCPUs (AMD EPYC), summing to 90 s.", "r²SCAN+rVV10 single point with band energies (8 atoms, 224 k-points, bands at 299 k-points): 18 s on 16 vCPUs (AMD EPYC).", "Together these used 72 vCPU-minutes."]}}